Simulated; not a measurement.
{"formula": "BaH2", "space_group": "Pnma", "property": "lattice thermal conductivity", "of": {"temperature_K": 300}, "method": {"name": "the phonons' Boltzmann equation with three-phonon, four-phonon and isotope scattering, and wave-like tunnelling between branches, on forces from r²SCAN", "program": "The DFT code, phono3py 4.13 and FourPhonon 1.3, with our own scripts for the force constants", "known_error": "In our test of r²SCAN near 300 K on 7 crystals with such strongly damped phonons, it was typically a factor of 1.4 from the measured value, and mostly too low. None of those was a metal or a magnet, or held hydrogen."}, "notes": ["The conductivity is a mean over directions, for the perfect lattice as it is at 0 K, whether or not that survives to this temperature.", "The force constants were fitted to the forces in 118 randomly displaced supercells, with Born charges found by perturbation theory with r²SCAN.", "The strongest bonds set the cubic forces' share, which says little of a loosely held atom.", "The carriers' medians are weighted by the heat that each mode carries, and that of the free path needn't be the product of the other two. These medians follow whichever modes still carry the heat, so more scattering can raise them.", "Branches are counted from the lowest at each wavevector.", "The phonons' mesh has 637 wavevectors, and a listed mode's share of the heat is that of all its equivalent wavevectors together. The modes nearest Γ also stand for the longer waves that the mesh misses, so their shares, and those of the lowest frequencies, depend on the mesh.", "Tunnelling between branches is in the conductivity, and is left out of the shares of the heat and of the medians.", "The grains' walls are taken to scatter every phonon. The values by axis within one grain have the bulk crystal's tunnelling.", "Hydrogen's zero-point motion is large, and its effect on the force constants is left out. In our test, r²SCAN gave LiH 1.5 times its measured conductivity, and NaH 3 times a pressed pellet's.", "Wavevectors q are in the reciprocal axes of the conventional cell.", "The remaining notes are on the crystal's structure and ground state.", "The gap in r²SCAN is typically 20 to 30% too narrow, by our tests."], "caution": "Some of these results are doubtful; see the notes after them.", "values": {"conductivity_W_per_m_K": 5.5, "conductivity_by_axis_W_per_m_K": {"a": 5.2, "b": 5.8, "c": 5.4}, "isotopically_pure_conductivity_W_per_m_K": 5.5, "conductivity_in_100_nm_grains_W_per_m_K": 3.9, "conductivity_by_axis_within_one_100_nm_grain_W_per_m_K": {"a": 3.7, "b": 4.3, "c": 3.7}, "frequency_below_which_heat_is_carried_in_100_nm_grains_cm-1": {"50%": 70, "90%": 103}, "percent_of_heat_by_the_lowest_three_branches_in_100_nm_grains": 44, "lattice_thermal_diffusivity_mm2_per_s": 4.0, "isochoric_heat_capacity_MJ_per_m3_K": 1.37, "heat_carriers": {"median_free_path_nm": 23, "median_speed_km_per_s": 1.7, "median_lifetime_ps": 14, "percent_of_heat_capacity_that_carries_half_the_heat": 5.1}, "frequency_below_which_heat_is_carried_cm-1": {"50%": 58, "90%": 96}, "percent_of_heat_by_frequency_cm-1": {"0 to 20": 9, "20 to 40": 25, "40 to 60": 17, "60 to 80": 21, "80 to 100": 20, "100 to 120": 6, "over 120": 2}, "percent_of_heat_by_branch": {"1": 17, "2": 16, "3": 22, "4": 6, "5": 6, "6": 7, "7 to 36": 27}, "modes_that_carry_the_most_heat": [{"branch": 3, "at": "q = (0, 0, 1/7)", "equivalent_wavevectors": 2, "frequency_cm-1": 23, "speed_km_per_s": 3.7, "lifetime_ps": 96, "percent_of_heat": 2.5}, {"branch": 3, "at": "q = (0, 1/13, 0)", "equivalent_wavevectors": 2, "frequency_cm-1": 23, "speed_km_per_s": 3.6, "lifetime_ps": 91, "percent_of_heat": 2.3}, {"branch": 3, "at": "q = (1/7, 0, 1/7)", "equivalent_wavevectors": 4, "frequency_cm-1": 33, "speed_km_per_s": 3.5, "lifetime_ps": 47, "percent_of_heat": 2.1}, {"branch": 3, "at": "q = (1/7, 0, 0)", "equivalent_wavevectors": 2, "frequency_cm-1": 23, "speed_km_per_s": 3.3, "lifetime_ps": 74, "percent_of_heat": 1.9}, {"branch": 3, "at": "q = (1/7, 1/13, 1/7)", "equivalent_wavevectors": 8, "frequency_cm-1": 40, "speed_km_per_s": 3.4, "lifetime_ps": 19, "percent_of_heat": 1.4}, {"branch": 1, "at": "q = (1/7, 0, 1/7)", "equivalent_wavevectors": 4, "frequency_cm-1": 19, "speed_km_per_s": 2.0, "lifetime_ps": 94, "percent_of_heat": 1.4}, {"branch": 1, "at": "q = (1/7, 1/13, 0)", "equivalent_wavevectors": 4, "frequency_cm-1": 19, "speed_km_per_s": 1.9, "lifetime_ps": 98, "percent_of_heat": 1.4}, {"branch": 1, "at": "q = (0, 1/13, 1/7)", "equivalent_wavevectors": 4, "frequency_cm-1": 17, "speed_km_per_s": 2.0, "lifetime_ps": 98, "percent_of_heat": 1.4}], "heat_capacity_weighted_anharmonic_linewidth_percent_of_frequency": 4.7, "cubic_forces_at_classical_thermal_displacements_percent_of_harmonic": 22, "four_phonon_percent_of_heat_carrying_phonons_scattering": 7, "tunnelling_percent_of_conductivity": 4}, "structure": {"cell": {"a": 6.806, "b": 4.147, "c": 7.867}, "sites": [["Ba", "4c", 0.2394, 0.25, 0.1136], ["H", "4c", 0.3545, 0.25, 0.4292], ["H", "4c", 0.4712, 0.25, 0.8197]], "relaxed_in": "r²SCAN", "starting_structure": "a measured one from the Crystallography Open Database"}, "ground_state": {"method": "r²SCAN", "program": "dft", "energy_above_hull_meV_per_atom": 0, "magnetic_order": "none"}, "notes_on_the_results": {"notes": ["The conductivity would be 8% higher without four-phonon scattering, and 4% lower in the relaxation-time approximation.", "Our own correction for the longest sound waves, which phono3py's mesh samples poorly, gives 9% of the conductivity.", "Tunnelling isn't calculated again for the mean values without four-phonon scattering, with one isotope of each element and in grains, but is held at 0.21 W/(m K).", "By the fitted force constants, the lowest optical mode at Γ is 58 cm⁻¹, moving the atoms mostly along b, with 99% of its kinetic energy on Ba; and the lowest mode of the waves that double the cell, at q = (0, 0, 1/2), is 41 cm⁻¹, moving the atoms mostly along b, with 99% of its kinetic energy on Ba.", "At 300 K its phonons are strongly damped. Heat then also shifts their frequencies, which is left out, and can change the value by a third or more.", "A separate calculation of its harmonic spectrum, by frozen waves, found no imaginary mode at its own wavevectors.", "The remaining notes are on the crystal's structure and ground state.", "Learned potentials relaxed some other structures of this formula and put them higher, and DFT didn't calculate them, so one may still be lower."]}, "run_times": {"this_property": ["Drawing of randomly displaced supercells: 2 s on 4 vCPUs (Intel Xeon).", "r²SCAN single point, 110 runs: from 6 s (36 atoms, 12 k-points) to 16 s (60 atoms, 2×2×2 k-mesh) on 16 vCPUs, summing to 18 min.", "r²SCAN single point, 12 runs (36 atoms, 2×2×2 k-mesh): 12 to 15 s each on 4 vCPUs (AMD EPYC), summing to 2.7 min.", "r²SCAN DFPT permittivity and Born charges with their ground state (12 atoms, 54 k-points, further k-points of its own for the field's response): 9 s on 16 vCPUs (AMD EPYC).", "phono3py and FourPhonon, phonon Boltzmann transport with three-phonon scattering and randomly sampled four-phonon processes, after a fit of force constants to given forces (12 atoms, 637 three-phonon q-points): 2.9 min on 16 vCPUs (Intel Xeon).", "Together these used 5.7 vCPU-hours."]}}